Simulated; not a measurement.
{"formula": "Pb3Pa2Se8", "space_group": "C2/m", "property": "pair of antisites", "of": {"defect": "Pa and Pb on each other's sites", "charge": 0}, "method": {"name": "r²SCAN+rVV10 supercell, relaxed in a fixed cell", "program": "dft", "known_error": "It wasn't checked against measurement; in our tests larger cells changed it by up to 0.52 eV, and may change it by more where the two atoms aren't neighbours or leave their sites."}, "notes": ["Two nearby atoms of unlike elements, from among Pa and Pb, were exchanged in a supercell of 78 atoms that repeats every 13.7 Å, and all atoms were relaxed in the fixed cell.", "Only the neutral defect was calculated, though in a crystal with a gap a charged one may cost less.", "An element's sites are numbered in the order in which the structure lists them.", "The values leave out spin–orbit coupling.", "The remaining notes are on the crystal's structure and ground state.", "Few compounds of Pa have been made, so a missing competing phase is likelier than usual.", "The ground state's two gaps alone don't show whether spin–orbit coupling has inverted the bands.", "Without spin–orbit coupling, the gap in r²SCAN+rVV10 of a compound of Pb, Bi or Po can be far wider than the real one, as it is in PbTe and Bi₂Te₃.", "With spin–orbit coupling a gap in r²SCAN+rVV10 is usually too narrow, unless the bands are inverted, so it needn't be nearer the real one than the gap without."], "caution": "Some of these results are doubtful; see the notes after them.", "structure": {"cell": {"a": 14.749, "b": 8.49, "c": 6.87, "beta": 108.21}, "sites": [["Pb", "2a", 0, 0, 0], ["Pb", "4h", 0, 0.2583, 0.5], ["Pa", "4i", 0.2555, 0, 0.5187], ["Se", "4i", 0.1368, 0, 0.7471], ["Se", "4i", 0.3638, 0, 0.27], ["Se", "8j", 0.1432, 0.2379, 0.2623]], "relaxed_in": "r²SCAN+rVV10", "starting_structure": "a calculated one from the Alexandria database"}, "values": {"energy_to_exchange_two_nearby_atoms_eV": 0.04}, "ground_state": {"method": "r²SCAN+rVV10", "program": "dft", "energy_above_hull_meV_per_atom": 74, "magnetic_order": "none"}, "notes_on_the_results": {"notes": ["Those differ slightly, which adds to the error of any difference between the runs, and can by itself fail a check.", "The cheapest pair is Pa–Pb2 (4.33 Å), whose exchange takes 0.04 eV.", "The mean distance to the atoms that were nearest to each site goes from 2.79 to 3.08 Å with Pb on Pa's site (6 Se, which end at 2.79 to 3.28 Å) and from 3.04 to 2.79 Å with Pa on Pb2's site (6 Se, which end at 2.69 to 2.88 Å). The only distance that shortens by 0.4 Å or more, to under 3.6 Å, is Pa–Se, from 3.10 to 2.69 Å.", "The crystal's gap in r²SCAN+rVV10 is 0.92 eV, and the swap leaves no level deep in it, and no free electrons or holes.", "A learned potential (PET-OMat) gave DFT its first guesses, and found no other low minimum by pushing the atoms around this pair, leaving aside any in which it goes back. Also relaxed: Pa–Pb2 (4.19 Å), 0.06 eV higher. A further pair was relaxed only with that potential, which puts Pa–Pb1 (4.30 Å) higher, though it can misrank them."]}, "run_times": {"this_property": ["The learned potential PET-OMat, relaxations of a supercell with an antisite pair (78 atoms, 3 defect positions): 42 s on 16 vCPUs (AMD EPYC).", "r²SCAN+rVV10 relaxation in a fixed cell, 3 runs (78 atoms, 5 k-points): from 86 s (6 steps) to 2.9 min (4 steps) on 16 vCPUs, summing to 6.6 min.", "r²SCAN+rVV10 single point, 7 runs: from 15 s (13 atoms, 162 k-points) to 5.2 min (78 atoms, 3×3×3 k-mesh) on 16 vCPUs, summing to 18 min.", "r²SCAN+rVV10 single point (13 atoms, 30 k-points): 30 s on 4 vCPUs (Intel Xeon).", "r²SCAN+rVV10 single point, 2 runs (78 atoms, 5 k-points, spin-polarised): 38 to 48 min each on 32 vCPUs (Intel Xeon).", "Together these used 53 vCPU-hours.", "Its runs, timed or not, include those on the perfect crystal."]}}